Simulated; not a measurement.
{"formula": "AlTaVO6", "space_group": "P4_2nm", "property": "dielectric response", "method": {"name": "r²SCAN+U (U = 1 eV on V) finite displacements for the vibrations and the Born charges, by forces and Berry phases, and HSE06 perturbation theory for the electronic permittivity, at 0 K, in its magnetic order", "program": "dft", "known_error": "In our tests of this method on magnetic insulators in which HSE06 gave a value, most of them with a U, the electronic permittivity was typically 5% from the measured one (12 crystals, whose mean errors reached 10%), and the static one typically 7% (15, many measured at room temperature, whose mean errors reached 21%)."}, "notes": ["Perturbation theory here doesn't take r²SCAN with spin, so the electronic permittivity is HSE06's, on the same structure.", "The indices and the reflectance, at normal incidence, hold well below the gap and above the vibrations, and the polarisability is by Clausius and Mossotti's relation. A single permittivity is a mean over directions, and the single index and the reflectance follow from the mean electronic permittivity. The principal indices are listed lowest first, and the birefringence is their spread.", "Tensors have x along a and y in the plane of a and b, and a Born tensor is that of the atom at its site's listed position, with a row for each direction of the field. An element's sites are numbered in the structure's order.", "The listed frequencies are harmonic, at Γ and transverse, with each degenerate set given once, and a negative one is imaginary. Stability away from Γ wasn't calculated.", "The values leave out spin–orbit coupling.", "The remaining notes are on the crystal's structure and ground state.", "r²SCAN+U can choose the wrong magnetic order, or give one to a crystal that really has none.", "A U can give moments to a compound with one d electron that really has none, as it does the metal SrVO₃, and VO₂, whose ions really pair."], "structure": {"cell": {"a": 4.528, "c": 8.878}, "sites": [["Al", "2a", 0, 0, 0], ["Ta", "2a", 0, 0, 0.3383], ["V", "2a", 0, 0, 0.67], ["O", "4c", 0.1907, 0.1907, 0.8363], ["O", "4c", 0.2019, 0.2019, 0.1619], ["O", "4c", 0.2039, 0.2039, 0.4996]], "relaxed_in": "r²SCAN+U (U = 1 eV on V)", "starting_structure": "a calculated one from the Alexandria database"}, "values": {"static_permittivity": null, "electronic_permittivity": 5.12, "ionic_permittivity": null, "refractive_index": 2.26, "principal_refractive_indices": [2.238, 2.238, 2.314], "birefringence": 0.076, "reflectance_below_the_gap": 0.15, "electronic_polarisability_Å3_per_formula_unit": 12.6, "static_permittivity_tensor": null, "electronic_permittivity_tensor": [[5.01, 0, 0], [0, 5.01, 0], [0, 0, 5.36]], "born_charges_e": [{"site": "Al", "mean": 3.65, "tensor": [[3.65, -0.29, 0], [-0.29, 3.65, 0], [0, 0, 3.66]]}, {"site": "Ta", "mean": 7.36, "tensor": [[7.13, -0.59, 0], [-0.59, 7.13, 0], [0, 0, 7.82]]}, {"site": "V", "mean": 5.78, "tensor": [[5.71, -1.41, 0], [-1.41, 5.71, 0], [0, 0, 5.93]]}, {"site": "O1", "mean": -2.77, "tensor": [[-2.94, -1.52, -0.61], [-1.52, -2.94, -0.61], [-0.74, -0.74, -2.45]]}, {"site": "O2", "mean": -3.0, "tensor": [[-3.17, -1.86, 0.64], [-1.86, -3.17, 0.64], [0.49, 0.49, -2.66]]}, {"site": "O3", "mean": -2.62, "tensor": [[-2.13, -0.71, -0.16], [-0.71, -2.13, -0.16], [-0.08, -0.08, -3.6]]}], "infrared_active_frequencies_cm-1": [-59, 157, 206, 252, 278, 305, 335, 356, 385, 395, 436, 445, 457, 489, 517, 520, 558, 560, 645, 671, 720, 833], "permittivity_that_each_adds": null, "other_optical_frequencies_cm-1": [147, 161, 239, 275, 283, 402, 402, 417, 468, 495, 548, 640, 699, 755, 866], "highest_polar_longitudinal_frequency_cm-1": 861}, "ground_state": {"method": "r²SCAN+U", "program": "dft", "energy_above_hull_meV_per_atom": 24, "magnetic_order": "antiferromagnetic"}, "notes_on_the_results": {"notes": ["The static permittivity is too unsure to count as a result. A vibration at Γ is imaginary, at 59i cm⁻¹, so in r²SCAN+U the crystal would distort, unless zero-point motion or heat holds it. The ions' response holds only at a minimum. Moving the atoms along the vibration at 59i cm⁻¹ would lower the space group to Cm or Pc, or further, depending on how its components are combined. From the electrons and the real vibrations alone, the static permittivity would be 51.7 in the plane of a and b and 33.3 along c, with a mean of 45.6. That leaves out a polar vibration that came out imaginary or at zero, so a real crystal's value may be far higher for a field along that vibration's dipole.", "The lowest optical vibration's kinetic energy is 62% Ta, 22% V and 15% O, and the highest one's 98% O.", "For comparison, the crystal was relaxed again and calculated wholly in PBEsol, with a U of 2.4 eV on V. Its volume there is 0.1% smaller. Its gap on the k-mesh is then 1.59 eV. That gives a mean electronic permittivity of 6.25 and no firm static one, with the lowest vibration at 35i cm⁻¹. That relaxation, and any run in PBEsol with phonons or Berry phases, count in this record's times, but not in its values."]}, "run_times": {"this_property": ["r²SCAN+U finite-difference Γ-point phonons with their ground state (18 atoms, 72 k-points, spin-polarised): 5.1 min on 16 vCPUs (Intel Xeon).", "r²SCAN+U single point with Berry-phase polarisation, 22 runs (18 atoms, 196 k-points, spin-polarised): 10 to 45 s each on 16 vCPUs, summing to 9.1 min.", "HSE06 single point (18 atoms, 32 k-points, spin-polarised): 92 s on 16 vCPUs (Intel Xeon).", "HSE06 DFPT permittivity and Born charges with their ground state (18 atoms, 32 k-points, further k-points of its own for the field's response, spin-polarised): 3.6 min on 32 vCPUs (Intel Xeon).", "PBEsol+U single point, 5 runs (18 atoms, spin-polarised): from 13 s (36 k-points, light settings) to 49 s (192 k-points) on 4 vCPUs (Intel Xeon), summing to 2.1 min.", "PBEsol+U search for the lowest filling of the orbitals, 2 runs (18 atoms, 18 k-points, spin-polarised, light settings): 13 to 65 s each on 4 vCPUs (Intel Xeon).", "PBEsol+U relaxation (18 atoms, 75 k-points, spin-polarised, 5 steps): 23 s on 16 vCPUs (Intel Xeon).", "PBEsol+U single point with band energies, 2 runs (18 atoms, 192 k-points, spin-polarised): 17 s (bands at 72 k-points) and 24 s (bands at 89 k-points) on 16 vCPUs.", "PBEsol+U DFPT Γ-point phonons, permittivity and Born charges with their ground state (18 atoms, 72 k-points, further k-points of its own for the field's response, spin-polarised): 1.9 min on 16 vCPUs (Intel Xeon).", "PBEsol+U DFPT Γ-point phonons with their ground state (18 atoms, 300 k-points, spin-polarised): 4.6 min on 16 vCPUs (Intel Xeon).", "Together these used 8.4 vCPU-hours."]}}